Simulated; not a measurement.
{"formula": "RbAmTe2", "space_group": "P6_3/mmc", "property": "band gap", "method": {"name": "HSE06, without phonons or spin–orbit coupling", "program": "our DFT code", "known_error": "We have no test on such magnets, and in our tests on four magnetic dioxides of actinides HSE06 missed the measured gap by 0.3 eV on average."}, "notes": ["With americium this gap may depend on the code: in our one test, of its diiodide, VASP's was 0.4 eV narrower than our DFT code's.", "HSE06 with spin–orbit coupling isn't set up here for magnets.", "Spin–orbit coupling, which is left out, splits a partly filled f shell, and may change this gap markedly.", "The remaining notes are on the crystal's structure and ground state.", "Nearly all the compounds of Am from which the hull is built are copies of like elements' compounds, so a missing competing phase is likelier than usual.", "A partly filled 5f shell has several states in r²SCAN, and a calculation can end in one that is up to 0.1 eV per atom above the lowest, with another gap and another ranking of the magnetic orders. In our tests, r²SCAN's volumes for metals with moments on americium ran from 4 to 15% too large. In our tests against measurement, r²SCAN bound trivalent americium too weakly, by about 0.8 eV for each Am atom, and tetravalent by 0.4. So it can make americium divalent where it really isn't.", "The ground state's moments on americium are the spins alone, without the orbital moments that spin–orbit coupling brings. In trivalent americium, the usual kind, the orbital moment cancels the spin, so americium may really have no moment.", "DFT can miss strong correlation in the 5f bands of americium, so the real states at the Fermi level may be quite different.", "r²SCAN+rVV10 can give a metal moments that are too large, or that the real one lacks, and can choose the wrong order."], "caution": "The crystal's structure or ground state is in some doubt; see the notes after the results.", "structure": {"cell": {"a": 4.628, "c": 16.646}, "sites": [["Rb", "2c", "1/3", "2/3", 0.25], ["Am", "2a", 0, 0, 0], ["Te", "4f", "1/3", "2/3", 0.6008]], "relaxed_in": "r²SCAN+rVV10", "starting_structure": "a guess, made by putting other elements into another crystal's structure, with its cell estimated from like compounds, by learned potentials and a fit to DFT's volumes"}, "values": {"band_gap_eV": 0.43, "gap_type": "indirect", "valence_top_at": "Γ", "conduction_bottom_at": "H", "least_direct_gap_eV": 1.07, "least_direct_gap_at": "A", "band_gap_with_spin_orbit_eV": null}, "ground_state": {"method": "r²SCAN+rVV10", "program": "our DFT code", "energy_above_hull_meV_per_atom": 4, "band_gap_eV": 0.0, "band_gap_with_spin_orbit_eV": 0.0, "magnetic_order": "antiferromagnetic", "kind_of_order_is_decided_in_this_method": false}, "notes_on_the_results": {"notes": ["The remaining notes are on the crystal's structure and ground state.", "The magnetic order is undecided, since the lowest states are too close to rank with confidence."]}, "run_times": {"this_property": ["Our DFT code, HSE06 single point with band energies (8 atoms, 72 k-points, bands at 1 k-point, spin-polarised): 7.1 min on 16 vCPUs (Intel Xeon).", "Our DFT code, HSE06 single point with band energies (8 atoms, 72 k-points, bands at 1 k-point, spin-polarised): 5.0 min on 32 vCPUs (Intel Xeon).", "Our DFT code, PBEsol+U single point, 2 runs (8 atoms, 16 k-points, spin-polarised): 14 s each on 4 vCPUs (Intel Xeon).", "Our DFT code, PBEsol+U search for the lowest filling of the orbitals (8 atoms, 16 k-points, spin-polarised, light settings): 12 s on 4 vCPUs (Intel Xeon).", "Together these used 4.6 vCPU-hours."]}}